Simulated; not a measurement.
{"formula": "MoZn7", "space_group": "Fm-3m", "property": "optical response and colour of a metal", "method": {"name": "r²SCAN", "program": "dft", "known_error": "In our tests on 21 metals, its reflectance near 633 nm missed the measured one by 4 percentage points in the median, but by 19 to 28 in copper, TiN and AuAl₂, and in an earlier test by 38 in VN."}, "notes": ["The spectrum is that of independent particles, without local fields or spin–orbit coupling. The free electrons' damping isn't calculated, but taken as 0.1 eV. The transitions between bands are smeared by 0.1 eV, and their lifetimes, which would smooth peaks and dips, are left out.", "A reflectance is a flat surface's at normal incidence, and the colour is that of its mirror reflection in daylight. They and ε are means over polarisations. The film is free-standing and has that mean ε, and the sunlight is AM1.5G. The sphere is far smaller than the wavelength, and a value for a range is a mean over photon energy. The dip is the lowest clear local minimum from 390 to 750 nm, and its place is only rough.", "The lowest plasmon is taken as the first energy at which ε₁ rises through zero with an ε₂ under 2, or under 5 if that zero is sharp. The strongest peak of energy loss can lie far higher. Over 8 eV ε₁ often grazes zero, so the plasmon can be many eV wide, and another zero could have counted. Its energy hasn't been tested against measurement."], "values": {"unscreened_plasma_energy_of_free_electrons_eV": 4.39, "lowest_plasmon_eV": 13.6, "interband_onset_eV": null, "reflectance_percent": {"450 nm": 57, "550 nm": 49, "633 nm": 45, "650 nm": 45}, "permittivity_at_633_nm": {"ε1": 11, "ε2": 16}, "dip_in_reflectance": {"wavelength_nm": 660, "reflectance_percent": 45}, "interband_ε2": {"0.5 eV": 67, "0.75 eV": 53, "1 eV": 30, "1.25 eV": 20, "1.5 eV": 17, "2 eV": 16, "3 eV": 27, "5 eV": 7.8}, "colour_CIELAB": {"L*": 76, "a*": -1, "b*": -8, "C*": 8}, "sunlight_absorbed_by_an_opaque_piece_percent": 44, "daylight_through_a_10_nm_film_percent": 20, "absorption_of_a_small_sphere_in_water_um2_per_um3": {"400 to 700 nm": 8.3, "700 to 1350 nm": 6.4}, "mean_interband_ε2_from_800_to_2500_nm": 36}, "structure": {"cell": {"a": 7.703}, "sites": [["Mo", "4a", 0, 0, 0], ["Zn", "4b", 0.5, 0.5, 0.5], ["Zn", "24d", 0, 0.25, 0.25]], "relaxed_in": "r²SCAN", "starting_structure": "a calculated one from the Materials Project"}, "ground_state": {"method": "r²SCAN", "program": "dft", "energy_above_hull_meV_per_atom": 23, "magnetic_order": "none"}, "notes_on_the_results": {"notes": ["The mean ε₁ first rises through zero at 1.38 eV, but with an ε₂ of 19 that is too damped to count as a plasmon. The lowest zero that is sharp, or has little loss, is the plasmon at 13.60 eV.", "Up to 8 eV, the mean ε₂ of the transitions between bands has local peaks of 68 at 0.6 eV and 30 at 2.7 eV. It is already over 1 at 0.3 eV, the lowest energy that is looked at, so no onset is given. A clear window, in which it stays under 1 just above the plasmon, is looked for only where the plasmon lies under 5 eV.", "Between 0.5 and 5 eV, a small sphere of it in water absorbs with its most prominent peak at 1.65 eV, where its cross-section for each volume is 8.2 μm² per μm³ and ε is 5.4 + 17i. By 5 eV that cross-section has risen further, to 50. The sphere's plasmon needs ε₁ near −3.5 and a small ε₂."]}, "run_times": {"this_property": ["r²SCAN single point with independent-particle optics (8 atoms, 8×8×8 k-mesh, 41 empty bands): 2.2 min on 4 vCPUs (AMD EPYC)."]}}